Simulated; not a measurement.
{"formula": "Ca3Ac2PuN6", "space_group": "C2/m", "property": "effective masses", "method": {"name": "r²SCAN without spin–orbit coupling or phonons, as the bare bands' conductivity masses, averaged over each edge's carriers at 300 K", "program": "The DFT code and BoltzTraP2 26.3.1"}, "notes": ["A carrier's mass is the harmonic mean over directions.", "The distance to the next band is the least at one k-point, among the states within 0.1 eV of the edge.", "The moments are held in their order, which a real crystal may have lost at 300 K. Another order, even of nearly the same energy, can halve or double a heavy mass.", "Values are capped at 50 mₑ. A heavier mass is only rough, and the interpolation's noise can make it far too light.", "In reality an actinide's 5f bands are much changed by spin–orbit coupling and by correlation, which are left out, so the figures for any edge that is made of them are only a rough guide.", "The remaining notes are on the crystal's structure and ground state.", "A partly filled 5f shell has several states in r²SCAN, and a calculation can end in one that is up to 0.1 eV per atom above the lowest, with another gap and another ranking of the magnetic orders.", "r²SCAN puts the filled 5f levels of plutonium too high and the empty ones too low, so the real gap may be much wider than r²SCAN's.", "r²SCAN can choose the wrong magnetic order, or give one to a crystal that really has none."], "caution": "Some of these results are doubtful; see the notes after them.", "structure": {"cell": {"a": 6.342, "b": 11.267, "c": 6.156, "beta": 109.65}, "sites": [["Ca", "2a", 0, 0, 0], ["Ca", "4g", 0, 0.3568, 0], ["Ac", "4h", 0, 0.166, 0.5], ["Pu", "2d", 0, 0.5, 0.5], ["N", "4i", 0.265, 0, 0.7332], ["N", "8j", 0.2074, 0.3644, 0.7189]], "relaxed_in": "r²SCAN", "starting_structure": "a calculated one from the Alexandria database"}, "values": {"electron_mass_mₑ": 6.8, "electron_masses_by_direction_mₑ": {"along b": 3.4, "along a": 6.7, "normal to the ab plane": "over 50"}, "electron_density_of_states_mass_mₑ": 6.6, "effective_density_of_conduction_states_at_300_K_per_cm3": 4.2e+20, "distance_to_the_next_conduction_band_of_its_spin_eV": 0.07, "hole_mass_mₑ": 4.4, "hole_masses_by_direction_mₑ": {"at 3° from a": 2.2, "along b": 6.2, "at 3° from the normal to the ab plane": 14}, "hole_density_of_states_mass_mₑ": 5.3, "effective_density_of_valence_states_at_300_K_per_cm3": 3e+20, "distance_to_the_next_valence_band_of_its_spin_eV": 0.48}, "ground_state": {"method": "r²SCAN", "program": "dft", "energy_above_hull_meV_per_atom": 74, "magnetic_order": "antiferromagnetic"}, "notes_on_the_results": {"notes": ["Electrons: 3.44 mₑ along b, 6.67 along a and 2400 normal to the ab plane, with a harmonic mean of 6.81. Their density-of-states mass, with all bands and valleys, is 6.58 mₑ. At the edge's own wavevector, the next band of its spin lies 0.12 eV higher. Among the states within 0.1 eV of the edge, that vertical distance falls to about 0.07 eV.", "The gap of these bands, 0.65 eV, is well under HSE06's, 1.73, so their edges may be other states than the real ones, or have other shapes.", "The magnetic cell is twice as large as the crystal's primitive cell. That folds the bands, so the next band can be the same one, brought from another wavevector.", "The remaining notes are on the crystal's structure and ground state.", "The ground state's moments on plutonium are the spins alone, without the orbital moments that spin–orbit coupling brings. The real moments on plutonium, and their order, may be quite different, or they may vanish."], "on_the_method": {"known_error": "We have no test on magnets or on bands as narrow as its electrons' and holes', whose masses depend strongly on the functional, and whose real carriers often hop as small polarons."}}, "run_times": {"this_property": ["r²SCAN single point with band energies, 6 runs (24 atoms, 96 k-points, spin-polarised): from 51 s (bands at 1 k-point) to 6.1 min (bands at 320 k-points) on 16 vCPUs (Intel Xeon), summing to 16 min.", "BoltzTraP2, band interpolation and Boltzmann transport (24 atoms, 12 bands, 306 irreducible k-points): 5 s on 4 vCPUs (Intel Xeon).", "Together these used 4.2 vCPU-hours."]}}